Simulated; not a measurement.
{"compound": "Zn2(C9H18NO)2(Et)2", "formula": "C22H46N2O2Zn2", "g_per_mol": 501.4, "ligands_with_charges_guessed_from_their_bond_lengths": {"C9H18NO": "CC1(C)CCCC(C)(C)N1[O-], bound by 1 O to 2 metal atoms", "Et": "C[CH2-], bound by 1 C"}, "crystal": "The start is a measured structure (at 173 K, Abdessamad Grirrane et al., 2007, doi:10.1021/ja0668217; COD 4108987). Some of its sites were disordered, and only one of each was kept. As it's used here, it's in P-1 and is made of molecules, with 1 C22H46N2O2Zn2 in a primitive cell.", "method": "Plane-wave PAW DFT in VASP 6.6.1, at 520 eV, without spin–orbit coupling. rev-vdW-DF2 relaxed the crystal, with its cell and in its starting symmetry unless a mode at Γ proved clearly unstable, and the free molecule. r²SCAN-D4, r²SCAN+rVV10 and, in all but the dearest crystals, PBE0-D4 are single points on those structures. The compound is taken to stay this crystal and to evaporate whole: melting, other crystal forms, the loss of a ligand and decomposition weren't calculated, so a value doesn't show that it can be sublimed. Each molecule is in a cube that keeps it over 9 Å from its images, with a dipole correction. The crystal's k-mesh is 2×2×2 for its energies, in a primitive cell of 7.9×8.1×10.8 Å. PBE0's exact exchange is cut off at 7 Å in both phases. No other size of molecule was tried in the vapour. Every method shares rev-vdW-DF2's harmonic vibrations. The crystal has no thermal expansion or disorder, which overstates the entropy of sublimation and the pressure. The gas is ideal, with one conformer and any mirror image. Above its melting point the real pressure is the liquid's, which is lower. The vibrations come from finite differences, of 0.007 Å in the gas and 0.007 Å in the crystal, in a cell of 222 atoms at one k-point, with Phonopy and no dipole–dipole correction. Imaginary modes count as real, and none as under 8 cm⁻¹. By our own approximation, each group that can turn has a weak further spring, so that its entropy tends to a free rotor's and doesn't grow without limit.", "known_errors": ["In a check against measurements, rev-vdW-DF2 met our marks for enthalpies and temperatures, but missed our mark for changes between like compounds. They're mostly halides, carbonyls, cyclopentadienyls and β-diketonates, with no amide or alkoxide. Some vibrations, single points and gases' shapes were redone after its first scores.", "On 69 measured crystals the enthalpy's mean error was 13% in rev-vdW-DF2, 13% in r²SCAN-D4, 19% in r²SCAN+rVV10 and 11% in PBE0-D4, with biases of +8%, +3%, +17% and +3%. Part of that is the measurements', as two of one compound differ by 13% on average, in the 39 that have several. In rev-vdW-DF2 the change between 92 like pairs was off by 14 kJ/mol (81% of its mean size), with the right sign in 40 of the 53 changes of 10 kJ/mol or more.", "On 29, the kelvins at which a measured pressure is reached were off by 8%, 12%, 8% and 12%, in that order of methods, and the pressures by a mean 1.0, 1.6, 1.0 and 1.7 powers of ten. For the 16 metal-organics, hypothetical packings included, log10 of the calculated pressure over the measured one averaged +1.2, +1.9, +0.1 and +2.4, and 9 M(acac)3's entropies of sublimation were 12 to 20% too high, which r²SCAN+rVV10's high enthalpies offset.", "Hypothetical packings were off by 24% in 25 enthalpies and 15% in 6 temperatures, in rev-vdW-DF2. The worst temperature, ZrBr4's, was off by -44%.", "A second DFT program, our DFT code, repeated 44 early crystals' static energies on the same structures. It differed by a mean 1.5% in r²SCAN+rVV10, but was always lower in rev-vdW-DF2: by 4 to 7% for compounds with carbon, and by up to 18% for halides.", "In small crystals, 680 eV (six tested) or finer grids (five) moved the static energies by 0.6% at most. Another 3 Å on the least vacuum and the mesh's least repeat (eleven) moved them by up to 0.3%, or 2% in SbI3. A larger cell for the vibrations moved six crystals' entropies by up to 1.6%, and their lowest optical modes by up to 7%, but in 39 whose first cell had forces of over 0.04 eV/Å it moved the entropy by up to 6%, and in 17 of those a low mode by 10 to 58%. ", "For a random 30 early molecules of over 35 atoms, a longer search of the gas's shapes, from another seed, gained at most 0.6 kJ/mol (0.3% of the static energy). "], "spin": {"net_unpaired_electrons": "0", "about": "No other spin of the crystal's own molecule was calculated. The monomer's spin was chosen separately."}, "sublimation": [{"change": "Zn2(C9H18NO)2(Et)2, crystal → Zn2(C9H18NO)2(Et)2, gas", "static_energy_kJ_per_mol": {"rev-vdW-DF2": 148.0, "r²SCAN-D4": 126.1, "r²SCAN+rVV10": 148.7, "PBE0-D4": 120.5, "range": "28.2 kJ/mol, 21% of their mean size"}, "enthalpy_at_298_K_kJ_per_mol": {"rev-vdW-DF2": 144.8, "r²SCAN-D4": 122.9, "r²SCAN+rVV10": 145.4, "PBE0-D4": 117.3, "range": "28.1 kJ/mol, 21% of their mean size"}, "entropy_at_298_K_and_1_bar_J_per_mol_K": 263, "zero_point_change_kJ_per_mol": -2.3}, {"change": "1/2 Zn2(C9H18NO)2(Et)2, crystal → ZnC11H23NO (the monomer), gas", "static_energy_kJ_per_mol": {"rev-vdW-DF2": 124.9, "r²SCAN-D4": 124.3, "r²SCAN+rVV10": 137.0, "PBE0-D4": 122.4, "range": "14.6 kJ/mol, 11% of their mean size"}, "enthalpy_at_298_K_kJ_per_mol": {"rev-vdW-DF2": 121.6, "r²SCAN-D4": 120.9, "r²SCAN+rVV10": 133.7, "PBE0-D4": 119.1, "range": "14.6 kJ/mol, 12% of their mean size"}, "entropy_at_298_K_and_1_bar_J_per_mol_K": 215, "zero_point_change_kJ_per_mol": -1.1}], "vapour_pressure_over_the_crystal": {"°C": [25, 125, 175, 225], "log10_Pa": {"r²SCAN-D4": [-2.8, 2.6, 4.3, 5.7], "r²SCAN+rVV10": [-6.6, -0.3, 1.7, 3.4], "PBE0-D4": [-1.8, 3.3, 5.0, 6.3]}, "K_at_which_it_is_133_Pa_(1_Torr)": {"rev-vdW-DF2": 446, "r²SCAN-D4": 387, "r²SCAN+rVV10": 459, "PBE0-D4": 369, "range": "90 K, 22% of their mean size"}, "share_of_the_molecules_there": {"Zn2(C9H18NO)2(Et)2": {"rev-vdW-DF2": 0.38, "r²SCAN-D4": 0.99, "r²SCAN+rVV10": 0.94, "PBE0-D4": 1.0}, "ZnC11H23NO (the monomer)": {"rev-vdW-DF2": 0.62, "r²SCAN-D4": 0.0057, "r²SCAN+rVV10": 0.063, "PBE0-D4": 0.0017}}}, "parts_of_the_first_static_energy_kJ_per_mol": {"parting_the_rigid_molecules_in_rev-vdW-DF2": 152.4, "their_relaxing_in_the_gas_in_rev-vdW-DF2": -4.4, "the_D4_term_of_r²SCAN-D4": 93.8, "the_D4_term_of_PBE0-D4": 144.7}, "in_rev-vdW-DF2": {"mean_bonds_Å": {"measured": {"Zn–O": 1.949, "Zn–C": 1.947}, "relaxed_crystal": {"Zn–O": 1.977, "Zn–C": 1.95}, "gas": {"Zn–O": 1.977, "Zn–C": 1.95}}, "crystal": {"density_g_per_cm3": 1.342, "short_contacts_between_molecules_Å": {"H···H": 2.0, "C···H": 2.76, "C···C": 3.77}, "lowest_optical_modes_at_Γ_cm-1": "25 39 46 48 50 56 62 68 77 77 83 85", "space_group": "P-1", "hall_symbol": "-P 1", "cell_Å_and_degrees": [7.934, 8.086, 10.764, 68.054, 79.264, 77.053], "fractional_sites": "Zn 0.3700 0.0553 0.6096; O 0.4443 0.1388 0.4098; N 0.3844 0.2738 0.2865; C 0.2565 0.0631 0.8850; C 0.6040 0.4454 0.2753; C 0.3117 0.5176 0.3962; C 0.2417 0.0562 0.2582; C 0.0630 0.2566 0.3803; C 0.2024 0.1337 0.7423; C 0.1704 0.5792 0.1195; C 0.3496 0.5921 0.1439; C 0.1658 0.3864 0.1311; C 0.4077 0.4547 0.2790; C 0.2133 0.2454 0.2682; H 0.1503 0.0994 0.9577; H 0.3696 0.1185 0.8892; H 0.2938 0.9148 0.9225; H 0.6500 0.3609 0.3735; H 0.6332 0.5821 0.2493; H 0.6764 0.3880 0.1986; H 0.1705 0.5585 0.3914; H 0.3627 0.6356 0.3926; H 0.3341 0.4114 0.4944; H 0.3595 0.0371 0.1889; H 0.1296 0.0417 0.2184; H 0.2547 0.9488 0.3575; H 0.1034 0.1749 0.4811; H 0.0121 0.3955 0.3783; H 0.9544 0.2013 0.3682; H 0.1743 0.2830 0.7029; H 0.0798 0.0894 0.7440; H 0.1404 0.6743 0.0185; H 0.0684 0.6218 0.1916; H 0.3527 0.7287 0.1425; H 0.4467 0.5696 0.0613; H 0.2589 0.3516 0.0507; H 0.0355 0.3736 0.1170"}, "gas": {"Zn2(C9H18NO)2(Et)2": {"search": "The learned potential OrbMol-v2 relaxed 40 shaken starts, with any groups turned, and no other isomer tried. DFT relaxed the shape that it has in the crystal's start, and the potential's lowest. They ended within 0.3 kJ/mol.", "ligand_atoms_at_bonding_distance": "Zn has 1 C and 2 O (×2)", "dipole_D": 0.0, "symmetry_within_0.3_Å": {"symmetry_number": 1}, "lowest_modes_cm-1": "9 26 27 33 34 39 48 49 57 65 66 87", "structure_Å": "Zn -0.856 1.187 0.519; Zn 0.856 -1.187 -0.519; O 0.766 0.784 -0.543; O -0.766 -0.784 0.543; N 1.868 1.498 -1.139; N -1.868 -1.498 1.139; C -2.835 2.092 2.477; C 2.835 -2.092 -2.477; C 3.240 0.958 0.793; C 2.021 3.133 0.842; C 0.737 1.365 -3.283; C 0.335 3.413 -1.914; C -3.240 -0.958 -0.793; C -2.021 -3.133 -0.842; C -0.737 -1.365 3.283; C -0.335 -3.413 1.914; C -2.089 2.531 1.209; C 2.089 -2.531 -1.209; C 3.501 3.704 -1.919; C -3.501 -3.704 1.919; C 3.916 2.752 -0.802; C 2.620 2.962 -2.919; C -3.916 -2.752 0.802; C -2.620 -2.962 2.919; C 2.714 2.108 -0.080; C 1.374 2.328 -2.269; C -2.714 -2.108 0.080; C -1.374 -2.328 2.269; H -2.144 1.942 3.322; H -3.368 1.139 2.327; H -3.578 2.844 2.795; H 2.144 -1.942 -3.322; H 3.368 -1.139 -2.327; H 3.578 -2.844 -2.795; H 4.041 1.327 1.453; H 3.648 0.155 0.159; H 2.446 0.538 1.429; H 1.820 4.092 0.348; H 2.664 3.334 1.713; H 1.066 2.741 1.225; H 1.418 0.525 -3.487; H 0.538 1.897 -4.227; H -0.216 0.963 -2.909; H -0.471 3.002 -1.286; H 0.770 4.273 -1.389; H -0.131 3.787 -2.839; H -2.446 -0.538 -1.429; H -4.041 -1.327 -1.453; H -3.648 -0.155 -0.159; H -1.820 -4.092 -0.348; H -2.664 -3.334 -1.713; H -1.066 -2.741 -1.225; H -1.418 -0.525 3.487; H -0.538 -1.897 4.227; H 0.216 -0.963 2.909; H -0.770 -4.273 1.389; H 0.131 -3.787 2.839; H 0.471 -3.002 1.286; H -1.540 3.471 1.383; H -2.808 2.744 0.398; H 1.540 -3.471 -1.383; H 2.808 -2.744 -0.398; H 4.395 4.103 -2.426; H 2.969 4.579 -1.506; H -4.395 -4.103 2.426; H -2.969 -4.579 1.506; H 4.537 3.265 -0.048; H 4.529 1.940 -1.233; H 3.210 2.154 -3.386; H 2.284 3.632 -3.729; H -4.537 -3.265 0.048; H -4.529 -1.940 1.233; H -3.210 -2.154 3.386; H -2.284 -3.632 3.729"}, "ZnC11H23NO (the monomer)": {"search": "The learned potential OrbMol-v2 relaxed 40 shaken starts, with its groups turned and its ligands swung about the metal. DFT relaxed the shape that it has in the crystal's start, and the potential's lowest. They ended within 0.3 kJ/mol.", "net_unpaired_electrons": 0, "ligand_atoms_at_bonding_distance": "Zn has 1 C and 1 N and 1 O", "dipole_D": 1.44, "symmetry_within_0.3_Å": {"symmetry_number": 1}, "lowest_modes_cm-1": "14 39 57 77 113 116 139 182 211 232 251 265", "structure_Å": "Zn 1.173 0.166 -1.362; O 0.217 1.419 -0.413; N -0.335 0.279 0.350; C 1.883 -2.602 -1.851; C 1.656 0.191 1.754; C -0.172 1.743 2.428; C -1.961 -0.177 -1.407; C -2.570 1.499 0.332; C 2.161 -1.171 -2.336; C -2.010 -0.861 2.399; C -0.494 -0.783 2.551; C -2.361 -0.973 0.920; C 0.132 0.385 1.767; C -1.802 0.188 0.076; H 2.462 -3.343 -2.428; H 0.819 -2.870 -1.952; H 2.148 -2.735 -0.790; H 2.162 1.048 1.288; H 2.029 0.093 2.786; H 1.922 -0.731 1.209; H -1.219 1.841 2.742; H 0.456 1.863 3.324; H 0.064 2.556 1.727; H -1.352 -1.064 -1.653; H -3.013 -0.420 -1.621; H -1.664 0.659 -2.057; H -2.003 2.345 -0.079; H -2.758 1.684 1.397; H -3.547 1.456 -0.175; H 1.910 -1.068 -3.404; H 3.234 -0.934 -2.247; H -2.401 -1.734 2.948; H -2.491 0.025 2.847; H -0.203 -0.680 3.610; H -0.050 -1.726 2.183; H -1.946 -1.919 0.525; H -3.453 -1.011 0.769"}}}, "doubts": ["Some of these results are doubtful; see the notes after them."], "notes_on_the_results": {"doubts": ["Free ZnC11H23NO (the monomer) has 1 mode under 15 cm⁻¹ in size. Unless it's only a group's turning, such a mode swings too far in the harmonic model, and each may overstate the pressure two to four times."]}, "run_times": ["r²SCAN single point on a molecule, to choose its spin, in VASP (74 atoms): 96 s on 32 vCPUs (AMD EPYC).", "rev-vdW-DF2 relaxation of a crystal and its cell in VASP (74 atoms): 392 s on 16 vCPUs (Intel Xeon).", "rev-vdW-DF2 force constants of a crystal by finite differences in VASP, 5 runs (222 atoms): 2,535 to 3,738 s each on 32 vCPUs (AMD EPYC).", "phonons and free energies from the force constants, in Phonopy (74 atoms): 3 s on 4 vCPUs (Intel Xeon).", "single points on a crystal, up to r²SCAN+rVV10, in VASP (74 atoms): 399 s on 16 vCPUs (Intel Xeon).", "single points on a crystal, up to PBE0, in VASP (74 atoms): 2,782 s on 16 vCPUs (AMD EPYC).", "rev-vdW-DF2 single point on a molecule in its crystal's shape, in VASP (74 atoms): 168 s on 32 vCPUs (AMD EPYC).", "a search of a molecule's shapes, with the learned potential OrbMol-v2, 3 runs (37 to 74 atoms): 86 to 342 s each on 8 vCPUs (AMD EPYC, Intel Xeon).", "rev-vdW-DF2 relaxation of a molecule in VASP, 2 runs (74 atoms): 1,227 to 1,489 s each on 32 vCPUs (AMD EPYC).", "rev-vdW-DF2 force constants of a molecule by finite differences in VASP, 9 runs (74 atoms): 1,191 to 2,353 s each on 32 vCPUs (AMD EPYC).", "single points on a molecule, up to r²SCAN+rVV10, in VASP (74 atoms): 716 s on 32 vCPUs (AMD EPYC).", "single points on a molecule, up to PBE0, in VASP (74 atoms): 716 s on 32 vCPUs (AMD EPYC).", "r²SCAN single point on a molecule, to choose its spin, in VASP (37 atoms): 51 s on 16 vCPUs (AMD EPYC).", "rev-vdW-DF2 relaxation of a molecule in VASP, 2 runs (37 atoms): 509 to 895 s each on 16 vCPUs (Intel Xeon).", "rev-vdW-DF2 force constants of a molecule by finite differences in VASP, 3 runs (37 atoms): 1,883 to 1,935 s each on 16 vCPUs (AMD EPYC, Intel Xeon).", "single points on a molecule, up to r²SCAN+rVV10, in VASP (37 atoms): 427 s on 16 vCPUs (AMD EPYC).", "single points on a molecule, up to PBE0, in VASP (37 atoms): 262 s on 16 vCPUs (AMD EPYC)."]}